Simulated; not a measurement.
{"formula": "Ca2ThSi8O20", "space_group": "I422", "property": "point defect", "of": {"defect": "Th on Ca's site"}, "method": {"name": "HSE06 supercell at one k-point, with the atoms held where r²SCAN left them after a search in PBEsol, and corrected for its size", "program": "VASP 6.6.1, with our DFT code for the band gap and the permittivities, and pydefect 0.10.1 for the correction"}, "notes": ["Charges from +2 to 0 were calculated, in a supercell of 124 atoms whose images lie 10.6 Å apart. There, at one mean-value k-point, away from Γ, VASP relaxed twelve defect structures with PBEsol, and then, with r²SCAN, the best at each charge that the defect held. A relaxation stops, often at its first step in the second functional, once it is predicted to gain under 4 meV more in the first or 8 meV in the second, and that gain is counted. One that runs out of steps may have up to 50 meV left. The size correction (after Kumagai and Oba) uses a static permittivity of 6.1 to 7.1 by axis.", "Each charge's spin was chosen at a k-point that splits degenerate levels, and in PBEsol unless another came close there, so a higher one may be the true one. Only the nearest neighbours are listed, so longer bonds may be left out.", "The remaining notes are on the crystal's structure and ground state.", "The gap in r²SCAN is typically 20 to 30% too narrow, by our tests."], "caution": "Some of these results are doubtful; see the notes after them.", "structure": {"cell": {"a": 7.478, "c": 15.041}, "sites": [["Ca", "4c", 0, 0.5, 0], ["Th", "2a", 0, 0, 0], ["Si", "16k", 0.1674, 0.2479, 0.6474], ["O", "8j", 0.2037, 0.7037, 0.25], ["O", "16k", 0.0485, 0.2463, 0.3733], ["O", "16k", 0.106, 0.2569, 0.9193]], "relaxed_in": "r²SCAN", "starting_structure": "a measured one from the Crystallography Open Database"}, "values": {"host_band_gap_eV": 6.79, "stable_charges": [2, 1, 0], "further_charges_may_be_stable": true, "transition_levels": [{"charges": "+2/+1", "above_valence_band_eV": 5.52, "below_conduction_band_eV": 1.27}, {"charges": "+1/0", "above_valence_band_eV": 6.73, "below_conduction_band_eV": 0.06}]}, "ground_state": {"method": "r²SCAN", "program": "our DFT code", "energy_above_hull_meV_per_atom": 0, "magnetic_order": "none"}, "notes_on_the_results": {"notes": ["VASP then ran HSE06 on three of the defect's structures and on the perfect cell, with the atoms held. Those are the states that were stable in r²SCAN or might become so, with any other spin that lay lowest in PBEsol but that neither of the two could hold, and the hybrid hasn't tested any other charge. The valence-band top is the perfect cell's highest level, moved by r²SCAN's step from its k-point to the true top, and the gap of 6.8 eV is HSE06's by our DFT code. These values leave out spin–orbit coupling, which hardly changes the ground state's gap.", "As the Fermi level rises through the gap, the defect's charge goes from +2 to +1, then 0. (+2/+1) lies 5.52 eV above the valence-band top and 1.27 eV below the conduction-band bottom. (+1/0) lies 6.73 eV above the valence-band top and 0.06 eV below the conduction-band bottom. No negative state was found to be stable in the gap.", "Counting from the valence-band top, the study from r²SCAN's energies, in the same gap, has (+2/+1) at 5.37 eV; (+1/0) at 6.36 eV.", "At a charge of +2, it has 8 O at 2.29 to 2.65 Å, where Ca had 8 O at 2.33 to 2.71 Å. At a charge of +1, with one unpaired electron and 83% of the atoms' spin on one Th, it has 8 O at 2.33 to 2.88 Å, where Ca had 8 O at 2.33 to 2.71 Å. At a charge of 0, with two unpaired electrons and 75% of the atoms' spin on one Th, it has 8 O at 2.37 to 2.86 Å, where Ca had 8 O at 2.33 to 2.71 Å.", "Where Th has a partly filled d or f shell, its levels are less sure, since its structures and spins come from semilocal functionals, and a hybrid too can misplace such a shell. No run was made at a negative charge, since the search stops where PBEsol shows no level of the defect's own for more electrons, so such a state isn't ruled out.", "In r²SCAN another spin lay about as low at a charge of 0. The hybrid may not have been run with that spin, so such a charge may be more stable than it seems here.", "HSE06 often makes so wide a gap too narrow, by a few tenths of an eV or, in the widest, by over 2 eV, so levels may lie further from one edge or both than is given, and one just inside the true gap may be missed."], "on_the_method": {"known_error": "This sort of defect wasn't checked systematically, but donors' levels deeper than 0.1 eV were 0.3 eV from measured ones on average, and anion vacancies' 0.5 eV."}}, "run_times": {"this_property": ["Our DFT code, r²SCAN single point (31 atoms, 3×3×3 k-mesh): 19 s on 4 vCPUs (AMD EPYC).", "Our DFT code, HSE06 single point (31 atoms, 16 k-points): 49 s on 16 vCPUs (AMD EPYC).", "Our DFT code, r²SCAN single point with band energies (31 atoms, 75 k-points, bands at 4 k-points): 32 s on 4 vCPUs (AMD EPYC).", "Our DFT code, r²SCAN DFPT Γ-point phonons, permittivity and Born charges with their ground state (31 atoms, 3×3×3 k-mesh, further k-points of its own for the field's response): 73 s on 16 vCPUs (AMD EPYC).", "pydefect, finite-size charge corrections, 10 runs: 2 to 4 s each on 4 vCPUs, summing to 32 s.", "Its runs, timed or not, include those on the perfect crystal, and the semilocal search for the defect's structures."]}}